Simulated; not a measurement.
{"formula": "La4NiGe3", "space_group": "Pmm2", "property": "relaxed structure and formation energy", "method": {"name": "r²SCAN", "program": "dft", "known_error": "On alloys and other crystals with few anions or none in our tests, it missed measured formation enthalpies by 0.05 eV per atom and volumes by 1.5% on average. Its competing phases and elements may have used any of our builds. Put on one zero, their energies agreed within 0.13 meV per atom in nine of ten, but about one magnetic run in fifty ended in another state."}, "notes": ["A learned potential took the relaxation's first steps, and DFT finished it. No distortion of lower symmetry was looked for, except any that an order of spins or orbitals brings, so the crystal may be unstable against one.", "The hull is built from a list of measured and predicted phases of these elements, in the same method. Most of those were relaxed by a learned potential and then loosely by DFT, which in a few left the potential's cell as it was.", "In our tests the cohesive energies of 22 transition metals missed by 0.4 eV per atom on average, and a compound carries its elements' errors in proportion.", "The states at the Fermi level are averaged over about 0.1 eV.", "A label such as La1 counts that element's sites, in the structure's order.", "The formation energy is relative to double hcp La, ferromagnetic fcc Ni and diamond Ge.", "Our list of phases has no other structure of this formula, so none was compared."], "caution": "Some of these results are doubtful; see the notes after them.", "values": {"formation_energy_eV_per_atom": -0.747, "energy_above_hull_meV_per_atom": 128, "cohesive_energy_eV_per_atom": 4.75, "band_gap_eV": 0.0, "states_at_fermi_level_per_eV_per_atom": 0.76, "unenhanced_sommerfeld_coefficient_mJ_per_K2_per_mol_of_atoms": 1.8, "density_g_per_cm3": 6.58, "volume_Å3_per_atom": 26.25, "magnetic_order": "antiferromagnetic", "kind_of_order_is_decided_in_this_method": false, "net_moment_μB_per_formula_unit": 0.0, "dimensions_of_bonding": 3, "is_polar": true, "nearest_neighbours_Å": {"Ni–Ge": 2.49, "Ge–Ge": 2.7, "La–Ni": 3.1, "La–Ge": 3.13}, "neighbours": {"La1": "6 Ge (4 at 3.16 and 2 at 3.34 Å), 1 Ni at 3.32 Å and 6 La (2 at 3.87 and 4 at 3.92 Å)", "La2": "2 Ni at 3.10 Å, 5 Ge (4 at 3.16 and 1 at 3.28 Å) and 6 La (2 at 3.68 and 4 at 3.96 Å)", "La3": "7 Ge (4 at 3.15, 2 at 3.32 and 1 at 3.34 Å) and 6 La (2 at 3.87 and 4 at 3.96 Å)", "La4": "3 Ge (2 at 3.13 and 1 at 3.25 Å), 4 Ni at 3.18 Å and 6 La (2 at 3.68 and 4 at 3.92 Å)", "Ni": "2 Ge at 2.49 Å (115° apart) and 7 La (2 at 3.10, 4 at 3.18 and 1 at 3.32 Å)", "Ge1 and Ge3": "2 Ge at 2.70 Å (102° apart) and 7 La at 3.15 to 3.34 Å", "Ge2": "2 Ni at 2.49 Å (115° apart) and 7 La (2 at 3.13, 4 at 3.16 and 1 at 3.34 Å)"}, "lowest_mixture_of_other_formulas": [{"formula": "La4Ge3", "space_group": "I-43d", "share_of_atoms": 0.74, "formation_energy_eV_per_atom": -0.974, "structure_is_by_analogy": true}, {"formula": "LaNiGe", "space_group": "I4_1md", "share_of_atoms": 0.173, "formation_energy_eV_per_atom": -0.765, "structure_is_by_analogy": true}, {"formula": "La2Ni7", "space_group": "P6_3/mmc", "share_of_atoms": 0.086, "formation_energy_eV_per_atom": -0.257, "structure_is_from": "the Materials Project"}], "energy_above_that_mixture_meV_per_atom": 128}, "structure": {"cell": {"a": 4.195, "b": 4.447, "c": 11.256}, "sites": [["La", "1a", 0, 0, 0], ["La", "1b", 0, 0.5, 0.4866], ["La", "1c", 0.5, 0, 0.7107], ["La", "1d", 0.5, 0.5, 0.2181], ["Ni", "1a", 0, 0, 0.2947], ["Ge", "1b", 0, 0.5, 0.7781], ["Ge", "1c", 0.5, 0, 0.4139], ["Ge", "1d", 0.5, 0.5, 0.9297]], "relaxed_in": "r²SCAN", "before_relaxation": {"source": "a calculated one from the Alexandria database", "space_group": "Pmm2", "cell": {"a": 4.216, "b": 4.454, "c": 11.213}, "sites": [["La", "1a", 0, 0, 0], ["La", "1b", 0, 0.5, 0.4853], ["La", "1c", 0.5, 0, 0.712], ["La", "1d", 0.5, 0.5, 0.2184], ["Ni", "1a", 0, 0, 0.2953], ["Ge", "1b", 0, 0.5, 0.7761], ["Ge", "1c", 0.5, 0, 0.4181], ["Ge", "1d", 0.5, 0.5, 0.9325]]}}, "notes_on_the_results": {"notes": ["The magnetic order is undecided, since the lowest states are too close to rank with confidence. DFT often gives a metal weak moments that the real one lacks, so this one's may not be real."]}, "run_times": {"relaxation_and_ground_state": ["The learned potential PET-OMat, first guess at the structure, which DFT may not use (8 atoms): 9 s on 4 vCPUs (AMD EPYC).", "r²SCAN single point, 8 runs (8 atoms): from 18 s (168 k-points, light settings) to 60 s (192 k-points, spin-polarised, light settings) on 4 vCPUs (AMD EPYC), summing to 6.0 min.", "r²SCAN single point, 12 runs (spin-polarised): from 42 s (16 atoms, 84 k-points, light settings) to 4.9 min (32 atoms, 54 k-points, light settings) on 16 vCPUs (AMD EPYC), summing to 18 min.", "r²SCAN relaxation, 2 runs (spin-polarised): 72 s (8 atoms, 196 k-points, 7 steps) and 3.8 min (16 atoms, 252 k-points, 5 steps) on 16 vCPUs (AMD EPYC).", "r²SCAN single point with band energies (16 atoms, 252 k-points, bands at 129 k-points, spin-polarised): 2.1 min on 16 vCPUs (AMD EPYC).", "Together these used 7.1 vCPU-hours."]}}